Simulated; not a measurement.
{"material": "amorphous SiO₂/largely crystalline HfO₂ with an oxide layer of 75% La and 25% Sm", "family": "dipole layers between amorphous silica and largely crystalline hafnia", "design": {"dopant": "La", "codopant": "Sm", "share": 25}, "added_cations_1e14_per_cm2": {"La": 5.44, "Sm": 1.81}, "method": "Learned potentials made this structure. NEP89 quenched the two films, and PET-MAD relaxed them, and then, with every mass set to 25 u, melted the middle of the stack at 5000 K, held it at 3200 K for 4.5 ps, cooled it to 1400 K in 9 ps and then to 100 K, and relaxed it. r²SCAN in our DFT code at 500 eV (PAW, Γ point, dipole correction) then relaxed it for up to 12 steps, towards 0.12 eV/Å. Atoms tagged 0 stayed where the potentials put them, and those tagged 2 moved as one body. The undoped stacks' and crystalline oxides' values were calculated beforehand in our DFT code, with the same PAW files. A threshold shift is the vacuum step of a blank, which is the same stack with a layer of HfO₂, less this stack's. The learned potential is poor for open 4f shells, so it melted Y in place of Sm, and only the DFT relaxation tells the two apart. There Sm is trivalent, with its 4f electrons held in the core, so their levels are left out of the gap.", "check_against_measurements": "This method missed its check: for six elements, differences between mean shifts were 0.32 V off, where 0.25 was allowed and predicting no change gives 0.44. That supports a large change's direction, and not its size. The other quantities are unchecked. No measured shift was compared for Sm.", "limits": "There is no silicon channel, gate metal or fixed charge, and the layer was put at the interface by hand. The potentials have no explicit long-range electrostatics. PET-MAD's energies favour large dipoles more than r²SCAN's do, so it probably exaggerates differences between layers. The slab's free faces can set its gap. The melt's height is fixed by an assumed volume for each oxide, which the added thickness mostly repeats.", "note": "This is one small glass. Its step scatters from glass to glass by 0.6 to 1.2 V, depending on the layer, so only the mean of many is a prediction. A state's shares are as our DFT code divides it among the atoms, and another division would give other shares.", "caution": "Some of these results are doubtful; see the notes after them.", "zero_of_the_shifts": "The blank only adds HfO₂ to HfO₂, which should shift nothing, yet its vacuum step lies 0.26 ± 0.05 V from that of the stack with no layer, for an unknown cause. So the zero of these shifts is unsure by about that much, and those from the blank were mostly more negative than the measured ones.", "threshold_shift_of_all_cells_V": {"mean": -0.629, "standard_error": 0.072, "cells": 127, "mean_from_the_stack_with_no_layer": -0.373}, "r2SCAN": {"vacuum_step_hafnia_less_silica_eV": 0.192, "slab_gap_eV": 3.548, "highest_filled_state_shares": {"O": 0.95, "Si": 0.0, "Hf": 0.04, "La": 0.01, "Sm": 0.0}, "lowest_empty_state_shares": {"O": 0.68, "Si": 0.23, "Hf": 0.01, "La": 0.02, "Sm": 0.06}, "threshold_shift_V": -1.785, "largest_force_left_eV_per_angstrom": 0.389, "dopants": {"La": {"effective_coordination_number": 5.27, "oxygen_bond_angstrom": 2.408, "share_of_its_oxygens_on_Si": 0.19, "share_of_its_oxygens_on_Hf": 0.77}, "Sm": {"effective_coordination_number": 4.81, "oxygen_bond_angstrom": 2.316, "share_of_its_oxygens_on_Si": 0.5, "share_of_its_oxygens_on_Hf": 0.5}}, "Si_O_Si_bridges": 44, "oxygens_on_one_Si": 8, "O_O_bonds": 0}, "structure_from_the_learned_potentials": {"cell_angstrom": [10.5, 10.5, 29.0], "elements": "O O O Si O Si O Si O O O Si Si O Si O Si O O Si O O O Si Si O O O Si Si O Si O Si O Si O Si O Si O O Si O Si O O O O Si O O O O O O O O O O Si O Si O Si O O O O O Si O O O O O Hf O Hf Hf Hf Hf O O O O Hf O O Hf O O Hf O O Hf O O Hf O O O Hf O O O O Hf O Hf Hf O O O Hf O Hf O Hf O Hf O O Hf O O O O O O O O O O Hf Hf O Hf O Hf O O Hf O O La La La La La O O O O O O O O Sm La O Sm O O", "tags": "00010110010111000001011011011100011010101001101101001010110000110101000111112111221121212222221222112111212122122211121211122221211211212212211211111111111111111111", "positions_angstrom": [[5.747, 2.725, 7.481], [1.735, 3.892, 5.512], [0.318, 4.396, 7.659], [6.413, 2.831, 8.987], [6.294, 5.914, 7.341], [4.918, 3.607, 11.735], [1.385, 3.789, 9.899], [0.259, 4.372, 6.031], [9.318, 0.576, 5.25], [5.383, 5.123, 12.197], [5.131, 6.697, 5.245], [10.322, 7.059, 10.831], [0.763, 4.999, 9.065], [1.334, 1.794, 11.586], [8.843, 1.992, 5.911], [10.344, 5.91, 5.628], [7.461, 5.685, 8.443], [9.013, 8.357, 5.89], [1.593, 8.544, 7.614], [7.475, 7.769, 10.916], [6.5, 4.325, 5.29], [5.762, 9.165, 9.346], [0.122, 10.088, 12.358], [5.953, 2.95, 5.892], [1.746, 7.827, 9.023], [6.389, 7.468, 12.099], [3.918, 0.04, 8.477], [1.071, 6.821, 11.87], [1.04, 5.73, 13.141], [4.292, 8.991, 8.758], [9.634, 3.344, 5.421], [9.035, 6.769, 6.092], [1.346, 0.962, 8.283], [1.759, 3.321, 11.398], [5.292, 0.208, 11.403], [6.416, 5.857, 5.711], [0.43, 8.208, 9.871], [2.049, 9.017, 6.132], [6.824, 1.277, 9.437], [10.226, 0.905, 8.314], [7.229, 6.689, 9.726], [4.352, 7.884, 7.584], [3.193, 3.701, 6.24], [1.852, 6.217, 8.889], [6.059, 6.233, 13.194], [0.735, 9.336, 5.274], [3.143, 8.332, 9.802], [5.299, 2.54, 12.844], [9.304, 1.963, 7.48], [6.358, 10.42, 10.268], [8.743, 6.346, 7.665], [9.842, 10.011, 7.587], [10.091, 5.681, 9.992], [4.4, 3.028, 5.327], [8.954, 7.456, 11.563], [3.531, 5.275, 6.721], [5.472, 3.362, 10.203], [3.299, 3.691, 11.614], [7.236, 1.981, 5.576], [2.794, 10.474, 6.239], [9.833, 9.723, 5.987], [7.792, 6.409, 5.137], [10.364, 0.985, 11.564], [9.276, 1.802, 12.464], [3.943, 6.858, 6.347], [9.926, 0.925, 9.934], [7.516, 4.09, 8.76], [2.394, 6.21, 13.845], [2.828, 7.73, 5.534], [3.059, 2.506, 7.362], [2.815, 0.906, 7.592], [7.598, 9.425, 10.821], [2.464, 8.23, 15.858], [6.308, 0.006, 14.182], [2.31, 8.181, 20.114], [4.177, 10.334, 18.008], [0.507, 5.61, 23.433], [5.496, 5.62, 19.66], [9.288, 3.811, 18.307], [0.587, 1.532, 19.773], [2.258, 8.274, 22.328], [7.506, 5.611, 23.433], [7.696, 2.541, 18.023], [2.095, 0.247, 19.381], [7.507, 6.863, 21.849], [10.481, 5.465, 18.402], [9.256, 8.274, 22.331], [5.76, 2.702, 20.149], [7.504, 4.139, 22.045], [5.753, 3.023, 22.335], [0.505, 9.389, 22.045], [9.254, 4.463, 23.86], [7.507, 0.358, 23.439], [7.504, 1.612, 21.857], [0.676, 8.055, 18.001], [0.506, 0.357, 23.439], [5.761, 9.711, 23.86], [2.256, 4.461, 23.862], [3.898, 6.745, 15.963], [2.305, 2.622, 20.29], [7.509, 9.392, 22.042], [5.775, 0.221, 19.966], [7.374, 6.748, 19.745], [7.865, 5.052, 18.988], [5.751, 1.655, 23.811], [5.752, 8.099, 20.186], [2.254, 6.903, 23.8], [0.642, 6.872, 19.692], [5.756, 6.906, 23.803], [4.005, 5.61, 23.431], [7.588, 6.482, 16.126], [4.003, 4.137, 22.043], [9.254, 9.709, 23.863], [9.258, 1.653, 23.811], [2.419, 9.262, 17.937], [9.22, 7.644, 20.157], [5.792, 9.305, 18.524], [2.253, 1.651, 23.814], [4.714, 0.63, 13.341], [5.753, 4.465, 23.857], [3.958, 1.401, 19.671], [2.841, 5.25, 16.505], [7.223, 7.671, 17.915], [2.254, 3.02, 22.338], [0.506, 6.862, 21.848], [4.006, 6.863, 21.847], [2.258, 9.708, 23.858], [8.666, 8.049, 15.562], [9.258, 6.904, 23.805], [7.318, 10.421, 17.982], [3.953, 2.551, 18.05], [0.506, 1.61, 21.856], [4.065, 7.704, 17.913], [5.689, 5.905, 16.432], [9.254, 3.022, 22.336], [3.856, 6.702, 19.777], [4.003, 1.612, 21.856], [5.759, 8.274, 22.328], [2.279, 5.635, 19.658], [4.008, 0.358, 23.438], [4.011, 9.39, 22.044], [9.293, 2.885, 20.183], [7.551, 1.298, 19.634], [0.506, 4.137, 22.046], [7.276, 5.786, 14.107], [8.473, 9.82, 13.664], [9.339, 3.584, 14.214], [9.404, 9.703, 17.292], [5.764, 3.969, 18.14], [2.239, 2.473, 16.488], [10.212, 5.867, 13.996], [0.919, 4.224, 12.49], [9.881, 0.094, 15.135], [0.364, 2.509, 18.034], [8.738, 4.883, 16.378], [1.5, 0.071, 16.751], [9.417, 0.344, 19.504], [0.562, 3.684, 15.432], [3.43, 7.603, 12.392], [0.651, 6.087, 16.27], [4.859, 6.965, 14.023], [1.627, 10.089, 14.569], [3.333, 9.468, 13.124], [3.11, 1.197, 14.581]]}, "structure_after_r2SCAN": {"cell_angstrom": [10.5, 10.5, 29.0], "elements": "O O O Si O Si O Si O O O Si Si O Si O Si O O Si O O O Si Si O O O Si Si O Si O Si O Si O Si O Si O O Si O Si O O O O Si O O O O O O O O O O Si O Si O Si O O O O O Si O O O O O Hf O Hf Hf Hf Hf O O O O Hf O O Hf O O Hf O O Hf O O Hf O O O Hf O O O O Hf O Hf Hf O O O Hf O Hf O Hf O Hf O O Hf O O O O O O O O O O Hf Hf O Hf O Hf O O Hf O O La La La La La O O O O O O O O Sm La O Sm O O", "tags": "00010110010111000001011011011100011010101001101101001010110000110101000111112111221121212222221222112111212122122211121211122221211211212212211211111111111111111111", "positions_angstrom": [[5.747, 2.725, 7.481], [1.735, 3.892, 5.512], [0.318, 4.396, 7.659], [6.445, 2.809, 8.976], [6.294, 5.914, 7.341], [5.0, 3.54, 11.728], [1.56, 3.767, 9.795], [0.259, 4.372, 6.031], [9.318, 0.576, 5.25], [5.479, 5.064, 12.144], [5.131, 6.697, 5.245], [10.396, 7.033, 10.801], [0.835, 4.977, 9.053], [1.344, 1.769, 11.505], [8.843, 1.992, 5.911], [10.344, 5.91, 5.628], [7.461, 5.685, 8.443], [9.013, 8.357, 5.89], [1.593, 8.544, 7.614], [7.548, 7.75, 10.883], [6.5, 4.325, 5.29], [5.809, 9.163, 9.253], [0.04, 10.116, 12.297], [5.953, 2.95, 5.892], [1.763, 7.824, 9.012], [6.477, 7.423, 12.059], [3.918, 0.04, 8.477], [1.229, 6.836, 11.729], [1.195, 5.726, 13.001], [4.316, 9.003, 8.738], [9.634, 3.344, 5.421], [9.035, 6.769, 6.092], [1.346, 0.962, 8.283], [1.843, 3.276, 11.318], [5.339, 0.178, 11.31], [6.416, 5.857, 5.711], [0.415, 8.194, 9.805], [2.049, 9.017, 6.132], [6.888, 1.254, 9.366], [10.226, 0.905, 8.314], [7.239, 6.677, 9.71], [4.352, 7.884, 7.584], [3.193, 3.701, 6.24], [1.89, 6.221, 8.84], [6.174, 6.161, 13.156], [0.735, 9.336, 5.274], [3.163, 8.342, 9.765], [5.455, 2.473, 12.807], [9.304, 1.963, 7.48], [6.418, 10.396, 10.199], [8.743, 6.346, 7.665], [9.842, 10.011, 7.587], [10.158, 5.634, 9.987], [4.4, 3.028, 5.327], [9.021, 7.428, 11.52], [3.531, 5.275, 6.721], [5.49, 3.309, 10.173], [3.382, 3.568, 11.629], [7.236, 1.981, 5.576], [2.794, 10.474, 6.239], [9.833, 9.723, 5.987], [7.792, 6.409, 5.137], [10.338, 1.022, 11.517], [9.286, 1.944, 12.312], [3.943, 6.858, 6.347], [9.897, 0.928, 9.898], [7.516, 4.09, 8.76], [2.583, 6.119, 13.677], [2.828, 7.73, 5.534], [3.059, 2.506, 7.362], [2.815, 0.906, 7.592], [7.645, 9.393, 10.747], [2.429, 8.2, 15.65], [6.252, -0.224, 14.123], [2.317, 8.277, 19.84], [4.1, 10.413, 17.768], [0.481, 5.728, 23.163], [5.546, 5.72, 19.488], [9.236, 3.904, 18.035], [0.543, 1.671, 19.504], [2.232, 8.392, 22.058], [7.48, 5.729, 23.163], [7.575, 2.739, 17.831], [2.013, 0.344, 19.138], [7.481, 6.981, 21.58], [10.442, 5.518, 18.244], [9.23, 8.392, 22.061], [5.719, 2.807, 19.898], [7.478, 4.257, 21.775], [5.727, 3.141, 22.065], [0.479, 9.507, 21.776], [9.228, 4.581, 23.59], [7.481, 0.476, 23.169], [7.478, 1.73, 21.588], [0.668, 8.078, 17.772], [0.48, 0.475, 23.17], [5.735, 9.829, 23.591], [2.23, 4.578, 23.593], [3.938, 6.77, 15.794], [2.26, 2.731, 20.008], [7.483, 9.51, 21.772], [5.706, 0.324, 19.74], [7.322, 6.9, 19.459], [7.784, 5.449, 18.19], [5.725, 1.773, 23.542], [5.739, 8.218, 19.923], [2.228, 7.021, 23.531], [0.643, 6.929, 19.462], [5.73, 7.024, 23.533], [3.979, 5.728, 23.161], [7.67, 6.363, 16.21], [3.976, 4.255, 21.773], [9.228, 9.827, 23.594], [9.232, 1.771, 23.542], [2.383, 9.31, 17.72], [9.195, 7.741, 19.86], [5.754, 9.452, 18.266], [2.227, 1.768, 23.544], [4.744, 0.569, 13.269], [5.727, 4.583, 23.587], [3.88, 1.459, 19.43], [2.933, 5.268, 16.374], [7.164, 7.924, 17.692], [2.228, 3.138, 22.068], [0.48, 6.98, 21.578], [3.98, 6.981, 21.578], [2.232, 9.826, 23.588], [8.819, 7.845, 15.534], [9.232, 7.022, 23.535], [7.254, 10.618, 17.749], [3.911, 2.564, 17.792], [0.48, 1.728, 21.586], [4.084, 7.786, 17.672], [5.727, 5.906, 16.262], [9.228, 3.14, 22.067], [3.871, 6.802, 19.538], [3.977, 1.729, 21.586], [5.733, 8.392, 22.059], [2.305, 5.73, 19.406], [3.982, 0.476, 23.169], [3.984, 9.508, 21.775], [9.25, 3.08, 19.92], [7.454, 1.44, 19.394], [0.48, 4.255, 21.776], [7.4, 5.682, 14.029], [8.414, 9.529, 13.663], [9.366, 3.744, 13.909], [9.34, 9.676, 17.224], [5.61, 4.063, 17.905], [2.198, 2.523, 16.221], [10.34, 6.043, 13.761], [0.98, 4.27, 12.285], [9.725, -0.018, 15.03], [0.264, 2.608, 17.716], [8.958, 4.781, 16.062], [1.424, 0.094, 16.552], [9.353, 0.505, 19.303], [0.758, 3.808, 15.013], [3.631, 7.562, 12.185], [0.685, 6.098, 16.062], [4.993, 6.948, 13.938], [1.56, 10.052, 14.356], [3.4, 9.458, 12.96], [3.144, 1.177, 14.412]]}, "notes_on_the_results": {"known_limit": "Where our DFT code holds a lanthanide's 4f shell in the core, it uses pslibrary's PAW files with an added f projector. That projector was set by agreement with VASP, so a repeat in VASP isn't wholly independent. "}, "run_times": ["melt and quench of 2 cells with the learned potential PET-MAD, 64 runs (164 atoms): 2,258 to 6,462 s each on 4 vCPUs (AMD EPYC, Intel Xeon).", "r²SCAN relaxation in our DFT code, 128 runs (164 atoms): 135 to 974 s each on 16 vCPUs (AMD EPYC, Intel Xeon).", "HSE06 single point in our DFT code, 4 runs (164 atoms): 419 to 680 s each on 16 vCPUs (AMD EPYC, Intel Xeon)."]}